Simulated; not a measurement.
{"formula": "FeSe", "space_group": "P2/c", "property": "magnetic ground state among collinear orders", "method": {"name": "r²SCAN+rVV10", "program": "dft", "known_error": "On insulators without a U in our tests, it told rightly whether a magnet has a net moment or is an antiferromagnet in 124 of 135, missed measured ordered moments by 0.4 μB on average, and gave an order to 9 of 22 that really have none. Its competing phases and elements may have used any of our builds. Put on one zero, their energies agreed within 0.13 meV per atom in nine of ten, but about one magnetic run in fifty ended in another state."}, "notes": ["The moments are spins alone, and a site's is that within a sphere whose radius is about 0.4 of its atom's shortest bond.", "r²SCAN's large moments can open a gap in a chalcogenide or pnictide of Fe, Co or Ni that is really a metal, as FeSe is, though a real gap may also be over twice as wide."], "caution": "Some of these results are doubtful; see the notes after them.", "values": {"magnetic_order": "antiferromagnetic", "kind_of_order_is_decided_in_this_method": true, "net_moment_μB_per_formula_unit": 0.0, "site_moments_μB": {"Fe": [3.18, -3.18], "Se": [0.07, -0.07]}, "list_of_orders": [{"order": "the ground state's order (spins opposed in 1/3 of the Fe–Fe pairs at 2.70 Å, 2/3 at 4.71 Å and all at 5.05 Å)", "energy_meV_per_magnetic_atom": -129}, {"order": "spins opposed in 1/3 of the Fe–Fe pairs at 2.70 Å, 2/3 at 4.71 Å and none at 5.05 Å", "energy_meV_per_magnetic_atom": -127}, {"order": "spins opposed in 1/3 of the Fe–Fe pairs at 2.70 Å, all at 4.71 Å and none at 5.05 Å", "energy_meV_per_magnetic_atom": -104}, {"order": "spins opposed in 1/3 of the Fe–Fe pairs at 2.70 Å, all at 4.71 Å and all at 5.05 Å", "energy_meV_per_magnetic_atom": -102}, {"order": "parallel spins", "energy_meV_per_magnetic_atom": 0}, {"order": "spins opposed in all of the Fe–Fe pairs at 2.70 Å, all at 4.71 Å and all at 5.05 Å", "energy_meV_per_magnetic_atom": 158}]}, "structure": {"cell": {"a": 6.856, "b": 3.92, "c": 6.525, "beta": 106.43}, "sites": [["Fe", "4g", 0.1151, 0.2302, 0.1269], ["Se", "4g", 0.2644, 0.2699, 0.5151]], "relaxed_in": "r²SCAN+rVV10", "starting_structure": "a calculated one from the Alexandria database"}, "ground_state": {"method": "r²SCAN+rVV10", "program": "dft", "energy_above_hull_meV_per_atom": 27}, "notes_on_the_results": {"notes": ["By their coarse meshes of k-points, the list's energies can be several meV off.", "The crystal's relaxation began in space group R-3m with 4 atoms in the primitive cell, and didn't keep that symmetry.", "The crystal lies 27 meV per atom above another structure of this formula, a measured one (COD 4002152) in space group P4/nmm.", "Spins are parallel out to 2.65 Å, and opposed in all of the Fe–Fe pairs at 2.87 Å and in none at 3.73 Å.", "This is the lowest state found from 12 collinear starts. The list's distances and energies, per Fe, are from rougher runs with fewer k-points, on the structure relaxed from parallel spins. With the two compared states relaxed and with the full k-points, this state lies 163 meV per Fe below parallel spins. The list leaves out further states, from −69 up."]}}